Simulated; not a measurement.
{"series": "ZrO2 with 8 X on cation sites, in a cell of 32 formula units, stress-free", "what_changes": "the element X", "about": "These values are gathered from the members' own records, and the series may have further members that aren't given here. A pair of members is compared in the methods that have both. The methods disagree on it if two put it in opposite orders, each by more than any stated margin, and it's otherwise too close to tell if one is within that margin. Signs are counted likewise. A percentage is null where the mean size is within the margin. Agreement between methods doesn't show that they're right.", "quantities": [{"quantity": "the monoclinic (P2₁/c) phase's energy over the polar phase's, in meV per formula unit"}, {"quantity": "the tetragonal (P4₂/nmc) phase's energy over the polar phase's, in meV per formula unit"}, {"quantity": "the polar phase's gap, in eV", "methods_and_checks": ["DFT, from structures that the learned potential PET-MAD proposed. Each semilocal functional has its own relaxations, and any other method is a single point on those of r²SCAN+rVV10. The gap counts a defect's level. The nearest checks against measurements follow. The HSE06 gap, against a film of Hf0.5Zr0.5O2: 6% too high on 1 value (mark 10%). This met our marks."], "agreement": {"margin": 0.03, "all methods": {"on_each_pair's_order": {"agree": 3, "disagree": 0}}, "r²SCAN against r²SCAN+rVV10": {"on_each_pair's_order": {"agree": 3, "disagree": 0}, "mean_difference": 0.0833, "mean_absolute_difference_as_percent_of_the_mean_size": 3.3}, "PBEsol against r²SCAN+rVV10": {"on_each_pair's_order": {"agree": 3, "disagree": 0}, "mean_difference": -0.53, "mean_absolute_difference_as_percent_of_the_mean_size": 16.7}, "HSE06 against r²SCAN+rVV10": {"on_each_pair's_order": {"agree": 3, "disagree": 0}, "mean_difference": 1.27, "mean_absolute_difference_as_percent_of_the_mean_size": 40.1}}}, {"quantity": "the barrier to uniform reversal by the tetragonal structure, in meV per formula unit"}, {"quantity": "the barrier to uniform reversal across the cation planes, in meV per formula unit"}, {"quantity": "the barrier on the lowest free path found, in meV per formula unit"}, {"quantity": "the polarisation that reverses by the tetragonal structure, in μC/cm²", "methods_and_checks": ["DFT, from structures that the learned potential PET-MAD proposed. Each semilocal functional has its own relaxations, and any other method is a single point on those of r²SCAN+rVV10. The nearest checks against measurements follow, for r²SCAN+rVV10. The polarisation by the tetragonal route, against spontaneous ones inferred from Y-doped HfO2 films: 12% off on 3 values (mark 20%). This met our marks. That polarisation, against √3 times the remanent one of (111) HfO2 films with Ce, Y or Zr: 2.1 times as large on 5 values (mark 20%); the changes are 46% off; 2 of 2 go the right way. This missed our marks. A remanent value counts only the part of a film that is polar and switches."]}, {"quantity": "the polarisation that reverses across the cation planes, in μC/cm²", "methods_and_checks": ["DFT, from structures that the learned potential PET-MAD proposed. Each semilocal functional has its own relaxations, and any other method is a single point on those of r²SCAN+rVV10. The nearest checks against measurements follow, for r²SCAN+rVV10. The polarisation by the tetragonal route, against spontaneous ones inferred from Y-doped HfO2 films: 12% off on 3 values (mark 20%). This met our marks. That polarisation, against √3 times the remanent one of (111) HfO2 films with Ce, Y or Zr: 2.1 times as large on 5 values (mark 20%); the changes are 46% off; 2 of 2 go the right way. This missed our marks. A remanent value counts only the part of a film that is polar and switches."], "agreement": {"margin": 0.3, "all methods": {"on_each_pair's_order": {"agree": 0, "disagree": 1}}, "r²SCAN against r²SCAN+rVV10": {"on_each_pair's_order": {"agree": 0, "disagree": 1}, "mean_difference": 11.2, "mean_absolute_difference_as_percent_of_the_mean_size": 14.0}, "PBEsol against r²SCAN+rVV10": {"on_each_pair's_order": {"agree": 1, "disagree": 0}, "mean_difference": -5.3, "mean_absolute_difference_as_percent_of_the_mean_size": 6.6}}}]}